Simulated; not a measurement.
{"formula": "C6H11N3O6", "space_group": "P-1", "property": "orbital make-up of the electronic states", "method": {"name": "r²SCAN+rVV10, with Löwdin's projections of the states", "program": "our DFT code", "known_error": "In our tests on 61 crystals, our DFT code and VASP agreed within 0.05 eV on a centre and 1 point on a share nine times in ten, but another choice of orbitals often changes a share by 10 to 60% of itself, and typically moves a centre by 0.1 eV, or by 0.3 for an early metal's d and 0.7 for a metal's p."}, "notes": ["Our DFT code projects the states on free atoms' orbitals, made orthogonal by Löwdin's method, and our own script averages over energy, so counts and shares are approximate.", "A shell's centre is the mean energy of the middle 80% of its filled states, over all its element's atoms, and its marks are the means around their 10% and 90% points. Its count includes its share of the bonds, so a formally empty shell has one too.", "What a shell has below the lowest energy that is counted, as in the 2s bands of N, O and F, is left out, so its count can be short.", "Energies are from the valence-band top, and states are counted down to −12 eV. A shell may have gaps between its marks, so its centre is a mean and needn't be a level. Weight in a distant band can pull a mark far out, and the centre too.", "The shares of the highest filled and the lowest empty state are means over any states that are degenerate with them. Those within 0.3 eV can differ, since a flatter band nearby can outweigh that state.", "The rest of the states lies in shells that aren't named, such as most elements' outer s, or in no orbital, as between the atoms.", "The remaining notes are on the crystal's structure and ground state.", "In a crystal of molecules, the gap in r²SCAN+rVV10 was typically 35 to 45% narrower than by G₀W₀ in our tests."], "values": {"filled_shells": {"C 2p": {"electrons_per_atom": 2.7, "centre_eV": -5.42, "lower_mark_eV": -9.6, "upper_mark_eV": -1.4}, "H 1s": {"electrons_per_atom": 0.6, "centre_eV": -5.87, "lower_mark_eV": -9.6, "upper_mark_eV": -3.3}, "O 2p": {"electrons_per_atom": 4.7, "centre_eV": -3.53, "lower_mark_eV": -8.2, "upper_mark_eV": -0.9}, "N 2p": {"electrons_per_atom": 2.6, "centre_eV": -6.43, "lower_mark_eV": -9.9, "upper_mark_eV": -2.0}}, "shares_within_0.3_eV_of_the_valence_band_top_percent": {"O 2p": 98, "C 2p": 1, "the rest": 1}, "shares_within_0.3_eV_of_the_conduction_band_bottom_percent": {"C 2p": 43, "N 2p": 29, "O 2p": 22, "H 1s": 3, "the rest": 4}, "shares_of_the_highest_filled_state_percent": {"O 2p": 98, "C 2p": 1, "the rest": 1}, "shares_of_the_lowest_empty_state_percent": {"C 2p": 42, "N 2p": 29, "O 2p": 22, "H 1s": 4, "the rest": 3}}, "structure": {"cell": {"a": 6.278, "b": 6.444, "c": 11.44, "alpha": 88.44, "beta": 79.07, "gamma": 82.27}, "sites": [["C", "2i", 0.0608, 0.2193, 0.2523], ["C", "2i", 0.1314, 0.6764, 0.8864], ["C", "2i", 0.224, 0.6657, 0.5664], ["C", "2i", 0.2347, 0.1284, 0.3158], ["C", "2i", 0.2484, 0.1544, 0.0385], ["C", "2i", 0.2605, 0.6276, 0.7779], ["H", "2i", 0.1524, 0.5403, 0.5328], ["H", "2i", 0.1669, 0.6537, 0.975], ["H", "2i", 0.175, 0.1921, 0.6972], ["H", "2i", 0.1845, 0.8091, 0.5187], ["H", "2i", 0.1926, 0.1896, 0.9549], ["H", "2i", 0.2905, -0.0135, 0.0485], ["H", "2i", 0.2996, 0.1419, 0.565], ["H", "2i", 0.4003, 0.625, 0.5559], ["H", "2i", 0.426, 0.5501, 0.7549], ["H", "2i", 0.3876, 0.2358, 0.0426], ["H", "2i", 0.4825, 0.0424, 0.7022], ["O", "2i", 0.0359, 0.7788, 0.1872], ["O", "2i", 0.2096, 0.1452, 0.4241], ["O", "2i", 0.2249, 0.6089, 0.3088], ["O", "2i", 0.3211, 0.1674, 0.6451], ["O", "2i", 0.3515, 0.6023, 0.1182], ["O", "2i", 0.4068, 0.0323, 0.247], ["N", "2i", 0.0664, 0.2299, 0.1338], ["N", "2i", 0.1397, 0.6929, 0.6937], ["N", "2i", 0.2062, 0.6618, 0.2054]], "relaxed_in": "r²SCAN+rVV10", "starting_structure": "a measured one from the Crystallography Open Database"}, "ground_state": {"method": "r²SCAN+rVV10", "program": "our DFT code", "energy_above_hull_meV_per_atom": 327, "magnetic_order": "none"}, "notes_on_the_results": {"notes": ["The remaining notes are on the crystal's structure and ground state.", "Its volume ends 7% smaller than in the measured structure from which it began. The calculation leaves out thermal and zero-point expansion."]}, "run_times": {"this_property": ["Our DFT code, r²SCAN+rVV10 single point with density of states (52 atoms, 48 k-points, 405-point k-mesh for the density of states): 92 s on 16 vCPUs (AMD EPYC)."]}}